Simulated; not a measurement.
{"formula": "AgPtSbO6", "space_group": "P-31c", "property": "magnetic ordering temperature, exchange couplings and magnons", "method": {"name": "r²SCAN linear response, with a classical Monte Carlo", "program": "The DFT code and UppASD 6.0.2"}, "notes": ["These values belong to the calculated collinear order, which may well not be the real one, and another order would have others.", "The spins are turned slightly, with all the electrons free to relax, and the energy is mapped on E = −Σ J e·e over pairs of unit vectors, so a positive J favours parallel spins.", "The Curie–Weiss temperature is much rougher than an ordering temperature, and can have the wrong sign where couplings compete.", "A coupling's neighbours are the number of such pairs that an atom of its first site has, on average.", "The values leave out spin–orbit coupling.", "The remaining notes are on the crystal's structure and ground state.", "Without a U, r²SCAN can turn an insulating oxide or halide with moments into a metal.", "r²SCAN can give a metal moments that are too large, or that the real one lacks, and can choose the wrong order."], "caution": "Some of these results are doubtful; see the notes after them.", "values": {"neel_temperature_K": 123, "mean_field_temperature_K": 147, "curie_weiss_temperature_K": -66, "model_keeps_the_order": true, "magnon_bandwidth_meV": 79, "fastest_magnon_speed_km_per_s": 46, "slowest_magnon_speed_km_per_s": 30, "mean_spins_with_what_they_induce_μB": {"Ag": 1.08}, "chief_couplings": [{"pair": "Ag–Ag", "distance_Å": 4.59, "neighbours": 2, "spins": "opposed", "J_meV": -3.97}, {"pair": "Ag–Ag", "distance_Å": 5.23, "neighbours": 6, "spins": "parallel", "J_meV": 0.9}, {"pair": "Ag–Ag", "distance_Å": 6.96, "neighbours": 6, "spins": "opposed", "J_meV": -3.92}, {"pair": "Ag–Ag", "distance_Å": 6.96, "neighbours": 6, "spins": "opposed", "J_meV": 0.45}, {"pair": "Ag–Ag", "distance_Å": 9.07, "neighbours": 6, "spins": "parallel", "J_meV": 0.21}, {"pair": "Ag–Ag", "distance_Å": 10.16, "neighbours": 12, "spins": "opposed", "J_meV": 0.1}, {"pair": "Ag–Ag", "distance_Å": 10.57, "neighbours": 6, "spins": "parallel", "J_meV": 0.5}, {"pair": "Ag–Ag", "distance_Å": 10.57, "neighbours": 6, "spins": "parallel", "J_meV": 0.1}]}, "structure": {"cell": {"a": 5.234, "c": 9.184}, "sites": [["Ag", "2b", 0, 0, 0], ["Pt", "2c", "1/3", "2/3", 0.25], ["Sb", "2d", "2/3", "1/3", 0.25], ["O", "12i", 0.003, 0.365, 0.1325]], "relaxed_in": "r²SCAN", "starting_structure": "a calculated one from the Alexandria database"}, "ground_state": {"method": "r²SCAN", "program": "dft", "energy_above_hull_meV_per_atom": 93, "magnetic_order": "antiferromagnetic"}, "notes_on_the_results": {"notes": ["An oxide or a halide without a gap is often a false metal, whose couplings can be far from the real crystal's.", "In this calculation it is a metal. Divalent silver is like divalent copper, for which KCuF₃ came out over four times too warm, and it has hardly been tested here.", "All of one atom's couplings add up to: Ag +38.0 meV. In such a sum each counts as positive where it favours this order. The model fades them out between 12 and 24 Å, and each sum is of the faded ones, though the chief couplings are given whole. In the model, parallel spins lie 27 meV per spin above this order, with the structure held.", "In the model this order is stable against every small turn, so no spiral, canting or other order lies lower.", "Moments this small change their size as they turn, which the model leaves out, so the temperatures may be wrong by a factor of two or more.", "The magnons are from linear spin-wave theory without anisotropy. The higher magnons would be broadened by the electrons' spin flips. The model holds these small moments at a fixed size, so its magnons may be far off.", "The response is on a k-mesh of 600 points, with a smearing of 0.1 eV. The DFT code warned that this smearing is too wide for a gap on that mesh, so the couplings may be far from those at 0 K.", "A metal's distant couplings converge slowly. In our test on 142 metals of up to 16 atoms, by the force theorem, a k-mesh 1.5 times as fine, with the couplings faded out by 36 Å, changed the mean-field temperature by a median 1%. It changed those stiffnesses and magnon speeds that we would give as values by a median 3%, and one in ten by over 14%, and it reversed the order's stability against small turns in 9 of the metals."]}, "run_times": {"this_property": ["r²SCAN single point (18 atoms, 75 k-points, spin-polarised, light settings): 16 s on 4 vCPUs (AMD EPYC).", "r²SCAN single point with exchange couplings (18 atoms, 600 k-points, spin-polarised): 7.7 min on 16 vCPUs (Intel Xeon).", "UppASD, classical Heisenberg Monte Carlo temperature scan with the model's ground state and spin waves (2 spins and 538 couplings per cell, supercells of some thousands of spins): 3.5 min on 2 vCPUs (AMD EPYC).", "Together these used 2.2 vCPU-hours."]}}